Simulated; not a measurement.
{"step": "CCHCH2CHCCHCHC* → CCHCHCHCCHCHC* + H*", "face": "Pt(111)", "about": "Part of a network of reactions for the thermal atomic layer deposition of Pt on itself. The slab was cut from the crystal at rev-vdW-DF2's lattice (a = 3.954 Å), and is 6.8 Å thick, with its lowest 50% of atoms held. In rev-vdW-DF2's tests of this slab with Cl, CO and an adatom, a finer k-mesh than the energies' moved an energy of adsorption by up to 0.02 eV (1.5%), a wider cell (where the site was the same) by 0.03 eV (1.7%), and more held layers by 0.04 eV (2.7%), where the percentages are of those energies' mean size.", "method": "Plane-wave PAW DFT in our DFT code. rev-vdW-DF2 made the structures and vibrations, from starts that learned potentials proposed, and r²SCAN+rVV10, optB88-vdW and RPBE are single points on those structures. optB88-vdW is close kin to rev-vdW-DF2, so their agreement shows little, and RPBE has no dispersion, so it binds large fragments too weakly. A star marks what is adsorbed. Each fragment is alone in its cell on a clean face, where a film that grows is crowded and rough. Energies are electronic, with no zero-point energy unless they say so. The slab is Pt76, with its lowest 38 atoms held, in a cell of 1.29 nm² by 25 Å, with a dipole correction. Its k-mesh is 2×2 shifted for structures and 3×3 shifted for energies, which are extrapolated from a Gaussian smearing of 0.2 eV. Each energy had a search for lower electronic states. rev-vdW-DF2's also tested for a magnet, and the other methods have spin only where it found one. Wavenumbers are with the slab held still, so by the reduced mass the stretch of a bond to one of its atoms is too low, by up to about half where that atom is much the lighter. Reactants and products are each at their lowest found, and apart, from runs that aren't among those timed here. Atoms count as bonded within 1.22 times the sum of their covalent radii plus 0.1 Å, and hollows of different stacking aren't told apart.", "search": "The learned potential PET-MAD began 18 scans and 40 guesses with the bonds half made, and refined the lowest, which it also tried at 24 other places. Another learned potential climbed from 32 copies of the lowest tops. DFT tried 3 of the lowest paths, and a lower one may exist. Moves between sites and conformers are taken to be faster than the step. One calculator jumped between all these structures, which is the likely cause of any warning on its trajectory's energy.", "known_errors": ["Against 15 barriers of small molecules on Ru, Rh, Ir and NiAl, derived from measurements (three are those of functionals that match molecular beams, one of them RPBE), the mean absolute error was 0.41 eV (46% of the mean size) in rev-vdW-DF2, 0.50 (55%) in r²SCAN+rVV10, 0.35 (39%) in optB88-vdW and 0.16 (18%) in RPBE. On average rev-vdW-DF2 put the 7 from the gas 0.56 eV (77%) too low, the 5 splittings on the surface 0.29 eV (31%) too low and the 3 recombinations 0.28 eV (22%) too high. In rev-vdW-DF2, 29 differences between them of over 0.2 eV (0.87 on average) were 58% off, and 86% had the right sign. So rev-vdW-DF2 missed our pass mark (0.2 eV and 25%, with differences under 50% off and 85% right in sign). RPBE met it. Trends between faces are barely tested. No measured case had a halogen, a precursor or a large ligand, or was on Mo or a silicide.", "A random 162 steps were searched again on PET-MAD alone, about three times as hard and from another seed. In rev-vdW-DF2 its top was over 0.1 eV lower (about 14% of a typical barrier) in 24, and that much higher in 11. Only 10 of the lower ones were converged saddles that lead to the products, and those were at most 0.5 eV lower.", "As a test of the program alone, VASP made r²SCAN+rVV10 single points on the same structures for 1099 steps of smaller fragments without spin. Its barriers differed from our DFT code's by a mean 0.004 eV (0.6% of their mean size), and by at most 0.03."], "outcome": "The top is a saddle that was converged on DFT's forces, with a negative curvature along its mode. DFT relaxations from its two sides gave the structures before and after it. Those could stop at 0.05 eV/Å, so either may be a shelf and no true minimum.", "top_above_the_reactants_eV": {"rev-vdW-DF2": 1.07, "r²SCAN+rVV10": 1.13, "optB88-vdW": 1.11, "RPBE": 1.17, "range": "0.10 eV, 9% of their mean size (0.06 eV without RPBE)"}, "reaction_energy_eV": {"rev-vdW-DF2": 0.18, "r²SCAN+rVV10": 0.1, "optB88-vdW": 0.25, "RPBE": 0.31, "range": "0.21 eV, 100% of their mean size (0.15 eV without RPBE)", "signs": "agree"}, "rates": {"about": "By transition-state theory, at kT/h over the highest in free energy of the top and the two sides, with no tunnelling, diffusion or count of equivalent paths. Where two fragments meet, a constant is per site, and is to be multiplied by both coverages. The adsorbate's atoms vibrate harmonically on a rigid slab, with imaginary modes and those under 50 cm⁻¹ raised to that, which understates the entropy of what is loosely bound.", "°C": [200, 300, 400], "forward": {"rev-vdW-DF2_zero_point_change_to_the_top_eV": -0.2, "rev-vdW-DF2_prefactor_over_the_top_at_300_°C_per_s": "9.3e+12", "log10_rate_constant_per_s": {"rev-vdW-DF2": [3.5, 5.3, 6.5], "r²SCAN+rVV10": [2.9, 4.7, 6.0], "optB88-vdW": [3.1, 4.9, 6.2], "RPBE": [2.5, 4.4, 5.7], "range": [1.0, 0.9, 0.8], "range_without_RPBE": [0.6, 0.6, 0.5]}}, "backward": {"rev-vdW-DF2_zero_point_change_to_the_top_eV": -0.02, "rev-vdW-DF2_prefactor_over_the_top_at_300_°C_per_s": "4.2e+12", "log10_rate_constant_per_s": {"rev-vdW-DF2": [3.3, 4.9, 6.1], "r²SCAN+rVV10": [1.8, 3.7, 5.0], "optB88-vdW": [3.6, 5.2, 6.3], "RPBE": [3.7, 5.2, 6.4], "range": [1.9, 1.5, 1.4], "range_without_RPBE": [1.8, 1.5, 1.3]}}}, "in_rev-vdW-DF2": {"apart": {"CCHCH2CHCCHCHC*": "C to 3 Pt (×2); C to 2 Pt; C to 1 Pt (×2)", "CCHCHCHCCHCHC*": "C to 3 Pt (×2); C to 2 Pt; C to 1 Pt (×2)", "H*": "H to 3 Pt"}, "along_the_path": {"before": {"eV_against_the_top_on_the_structures_mesh": -1.07, "parting_C9–H10_Å": 1.1, "bonded": "C to 3 Pt (×2); C to 2 Pt; C to 1 Pt (×2)"}, "top": {"eV_against_the_top_on_the_structures_mesh": 0.0, "parting_C9–H10_Å": 1.52, "bonded": "C to 3 Pt (×2); C to 2 Pt; C to 1 Pt (×2); H to 1 Pt"}, "after": {"eV_against_the_top_on_the_structures_mesh": -0.74, "parting_C9–H10_Å": 3.01, "bonded": "C to 3 Pt (×2); C to 2 Pt; C to 1 Pt (×2); H to 1 Pt"}}, "at_the_top": {"bonds_to_the_slab_Å": {"C1–Pt(s)": [1.96, 2.03, 2.06], "C6–Pt(s)": [2.13, 2.14], "C7–Pt(s)": [2.12], "H10–Pt(s)": [1.76], "C12–Pt(s)": [2.22], "C14–Pt(s)": [1.98, 1.98, 2.11]}, "own_bonds_Å": {"C1–C2": 1.44, "C2–C4": 1.37, "C4–C6": 1.45, "C6–C7": 1.49, "C7–C9": 1.48, "C9–C12": 1.46, "C12–C14": 1.43}, "bader_charge_e": -0.3, "bader_charges_e": {"C1": -0.23, "C2": 0.01, "C4": 0.01, "C6": -0.12, "C7": -0.03, "C9": -0.04, "C12": -0.04, "C14": -0.24}, "work_function_eV": {"clean": 5.95, "with_it": 4.75}, "d_band_centre_of_the_bonded_atoms_when_clean_eV": -2.18, "largest_move_of_a_slab_atom_Å": 0.25, "wavenumbers_cm-1": "1177i 142 203 240 290 321 368 371 401 422 442 458 479 516 559 615 706 726 782 792 837 875 879 889 941 976 1049 1098 1119 1151 1167 1183 1255 1317 1345 1350 1427 2975 3001 3050 3054 3092", "structure_Å": "C1 0.00 0.00 1.21; C2 -0.45 -0.19 2.56; H3 0.14 -0.75 3.29; C4 -1.70 0.33 2.83; H5 -2.16 0.25 3.82; C6 -2.42 0.98 1.75; C7 -3.40 2.06 2.01; H8 -2.97 2.91 2.57; C9 -4.79 1.77 2.44; H10 -5.57 2.83 1.68; H11 -5.10 2.20 3.40; C12 -5.46 0.53 2.06; H13 -6.35 0.25 2.64; C14 -4.91 -0.43 1.16; Pt(s) 1.63 0.26 0.16; Pt(s) -1.04 1.44 0.18; Pt(s) -0.62 -1.55 0.06; Pt(s) -3.16 -0.32 0.23; Pt(s) -3.55 2.61 -0.03; Pt(s) -6.11 3.58 0.18; Pt(s) -6.00 0.90 -0.06; Pt(s) -5.52 -2.03 0.17"}}, "run_times": ["a search for a fragment's poses with the learned potential PET-MAD (90 atoms): 785 s on 16 vCPUs (Intel Xeon).", "a search for a step's saddles with the learned potential PET-MAD (90 atoms): 1,010 s on 16 vCPUs (AMD EPYC).", "rev-vdW-DF2 search for a saddle and its ends in our DFT code, with the learned potential PET-MAD choosing the steps (90 atoms): 2,762 s on 16 vCPUs (Intel Xeon).", "rev-vdW-DF2 relaxation of a slab in our DFT code (76 atoms): 85 s on 16 vCPUs (Intel Xeon).", "rev-vdW-DF2 single point on a slab in our DFT code, with a search for lower electronic states, 3 runs (76 to 90 atoms): 26 to 992 s each on 16 vCPUs (AMD EPYC, Intel Xeon).", "r²SCAN+rVV10 single point on a slab in our DFT code, with a search for lower electronic states, 2 runs (76 to 90 atoms): 201 to 374 s each on 16 vCPUs (AMD EPYC, Intel Xeon).", "optB88-vdW single point on a slab in our DFT code, with a search for lower electronic states, 2 runs (76 to 90 atoms): 106 to 125 s each on 16 vCPUs (AMD EPYC, Intel Xeon).", "RPBE single point on a slab in our DFT code, with a search for lower electronic states, 2 runs (76 to 90 atoms): 61 to 88 s each on 16 vCPUs (AMD EPYC, Intel Xeon).", "searches for saddles and their ends with a learned potential, and not DFT (90 atoms): 18 s on one shared H100.", "rev-vdW-DF2 force constants of an adsorbate by finite differences in our DFT code, 3 runs (90 atoms): 602 to 1,228 s each on 16 vCPUs (AMD EPYC, Intel Xeon)."]}